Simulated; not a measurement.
{"material": "amorphous Si₅₆H₃₄N₁₀ at 2.216 g/cm³", "family": "covalent amorphous films", "design": {"base": "Si", "second": "N", "second_percent": 10, "third": "H", "third_percent": 34, "fourth": null, "fourth_percent": 0, "packing": 99}, "nominal_atomic_percent": {"H": 34.0, "N": 10.0, "Si": 56.0}, "method": "One cell of this glass, which learned potentials quenched from the melt and DFT then relaxed. One cell's values scatter about the glass's. Springs hindered gas molecules from forming while it was hot, and where there is Si they also hinder any O from bonding to C or H. The density is an input. So fast a quench leaves far more dangling bonds than a real film has, and the composition may really crystallise or unmix. VASP then calculated the cells in r²SCAN+rVV10 at one k-point, without spin. A cell counts as relaxed if no force is over 0.15 eV/Å. A learned potential proposes how the ions follow a strain or a field, and directions in which it slides are pinned. That can leave one cell's modulus a fifth too high. The moduli are Voigt's averages, an upper bound. Neighbours are counted within 0.4 Å of the sum of their covalent radii but not across four-membered rings, and their means are over the atoms other than hydrogen. The mean bond length averages each kind of bond's median, and leaves out bonds to hydrogen. The formation energy is from the elements' crystals and molecules, whose runs had their own cutoff and k-meshes, with no correction. The electrons' responses are plain r²SCAN's. The spectrum is of independent electrons on a finer mesh, with the empty bands raised by HSE06's shift. The index is at 633 nm, from ε∞ in a finite field, with that spectrum's dispersion. A defect's absorption can pull a cell's index below √ε∞.", "check_against_measurements": {"summary": "Against measurements on deposited films, at their measured densities, this method's mean error, and its root-mean-square error in a change, were: Young's modulus 15% high and 31% (9 cases, and 4 with no value); index 31% high and 76% (10 cases, and 7 with no value); dielectric constant κ 4% low and 23% (13 cases, and 1 with no value). Over amorphous materials of all sorts, they were 1% high and 2% for 50 bond lengths, and 1% high and 13% for 53 coordination numbers. The index did no better than predicting no change. No formation energy or thermal conductivity was compared.", "properties": {"Young's modulus": {"bar": "missed, with an error in a change of 31%, against a bar of 22% and 143% for predicting no change", "least_change_taken_as_resolved": "37%"}, "dielectric constant κ": {"bar": "missed, with an error in a change of 23%, against a bar of 15% and 40% for predicting no change", "least_change_taken_as_resolved": "27%"}, "mean bond length": {"bar": "missed, with an error in a change of 2.7% among films, against a bar of 2% and 22% for predicting no change", "least_change_taken_as_resolved": "4%"}, "mean coordination number": {"bar": "missed, with an error in a change of 13% (15% among films), against a bar of 10% and 69% for predicting no change", "least_change_taken_as_resolved": "17%"}}, "failed": {"refractive index": "an error in a change of 76%, against a bar of 3.5% and 18% for predicting no change"}}, "atoms_in_the_cell": {"H": 45, "N": 13, "Si": 74}, "density_g_per_cm3": 2.216, "youngs_modulus_gpa": 94.1, "mean_coordination": 3.874, "mean_bond_length_angstrom": 2.177, "formation_energy_ev_per_atom": 0.021, "pressure_gpa": 4.332, "refractive_index": 3.309, "bulk_modulus_gpa": 71.157, "shear_modulus_gpa": 36.769, "electronic_dielectric_constant": 8.929, "hse06_gap_between_levels_at_gamma_ev": 1.375, "failures": [], "structure_from_the_learned_potential": {"cubic_cell_side_angstrom": 12.0, "positions_angstrom": {"H": [[7.186, 11.985, 1.716], [10.189, 11.014, 7.984], [8.426, 7.753, 0.486], [5.568, 7.98, 7.773], [3.267, 9.713, 2.297], [0.796, 10.27, 6.837], [2.164, 9.974, 8.713], [8.134, 0.038, 6.995], [9.44, 6.657, 11.58], [3.781, 2.741, 6.842], [1.635, 10.823, 0.963], [3.866, 4.055, 3.716], [5.981, 1.92, 1.604], [9.035, 3.673, 8.365], [0.939, 1.323, 0.799], [10.732, 3.764, 9.626], [8.673, 6.723, 9.534], [11.464, 9.898, 8.696], [9.878, 3.218, 2.218], [3.818, 11.541, 3.011], [0.299, 2.5, 7.332], [10.555, 4.574, 11.805], [10.252, 5.619, 9.62], [4.193, 1.812, 3.342], [11.006, 9.246, 6.656], [1.326, 5.269, 0.973], [3.72, 1.551, 10.069], [11.866, 3.954, 1.462], [8.777, 6.222, 7.172], [0.903, 11.796, 5.044], [2.426, 1.204, 5.904], [11.215, 10.917, 4.465], [8.064, 8.541, 2.643], [0.574, 4.517, 10.293], [5.149, 10.036, 3.253], [4.648, 2.729, 5.275], [5.55, 4.565, 5.532], [2.434, 1.76, 8.206], [4.81, 5.62, 0.295], [11.803, 4.522, 8.389], [10.094, 7.99, 8.363], [0.239, 0.031, 2.766], [2.371, 6.579, 7.792], [11.838, 0.218, 6.836], [2.251, 11.926, 10.793]], "N": [[2.703, 4.089, 8.784], [5.491, 4.356, 9.708], [9.055, 11.728, 10.497], [9.796, 11.873, 1.312], [11.774, 11.592, 11.268], [7.996, 0.033, 8.015], [10.17, 2.007, 11.416], [11.393, 9.487, 1.195], [2.925, 4.121, 11.203], [0.057, 6.632, 11.153], [0.781, 2.084, 10.148], [1.336, 9.137, 11.089], [10.504, 1.391, 8.736]], "Si": [[0.962, 0.326, 10.159], [4.29, 8.661, 8.17], [1.42, 11.145, 8.164], [2.655, 8.1, 11.724], [8.181, 9.207, 0.604], [9.554, 0.022, 8.821], [9.702, 5.482, 6.263], [3.882, 7.223, 9.964], [1.309, 8.872, 6.105], [6.294, 5.921, 0.256], [7.067, 3.812, 3.53], [10.022, 6.358, 2.39], [5.151, 0.409, 7.399], [8.075, 7.312, 3.49], [1.117, 4.209, 5.7], [10.317, 6.999, 4.69], [8.45, 0.632, 2.197], [10.537, 5.835, 11.044], [7.36, 10.305, 8.488], [4.016, 8.692, 1.529], [1.082, 6.648, 0.545], [8.553, 0.234, 4.496], [11.85, 2.744, 4.312], [11.201, 1.534, 7.143], [8.465, 2.628, 11.61], [11.803, 5.382, 7.197], [6.525, 5.905, 2.564], [2.854, 0.731, 7.243], [0.413, 7.973, 10.124], [8.667, 9.926, 10.412], [3.834, 4.835, 9.898], [3.032, 0.786, 2.96], [11.506, 4.516, 2.788], [5.89, 9.435, 0.35], [9.89, 1.97, 5.301], [4.558, 7.257, 5.235], [10.534, 8.943, 9.405], [0.942, 0.711, 3.885], [6.667, 8.24, 5.199], [1.678, 3.591, 10.093], [4.464, 6.857, 2.953], [8.426, 3.717, 5.491], [9.921, 10.188, 1.814], [3.187, 4.979, 2.758], [2.999, 3.981, 7.083], [7.391, 0.731, 10.792], [7.38, 7.122, 8.951], [1.278, 5.607, 3.865], [7.834, 8.551, 7.122], [4.05, 1.067, 11.44], [10.277, 0.318, 11.738], [0.541, 10.263, 0.143], [5.533, 2.177, 4.251], [5.161, 10.641, 8.917], [11.063, 2.42, 10.009], [11.779, 7.954, 1.997], [6.013, 7.71, 10.776], [6.271, 0.221, 5.247], [0.497, 7.787, 4.216], [3.297, 3.696, 0.831], [5.411, 10.142, 4.711], [6.613, 4.016, 11.037], [7.726, 3.437, 7.69], [6.882, 1.426, 8.567], [6.28, 5.128, 8.324], [8.451, 2.896, 1.897], [9.774, 8.867, 5.913], [9.856, 10.379, 4.191], [3.599, 9.201, 5.998], [5.364, 2.663, 0.476], [5.506, 11.332, 11.101], [1.058, 7.282, 7.863], [2.389, 1.59, 0.957], [4.776, 5.366, 6.519]]}}, "structure_relaxed_by_dft": {"cubic_cell_side_angstrom": 12.0, "positions_angstrom": {"H": [[7.089, 11.939, 1.766], [10.236, 10.99, 7.923], [8.386, 7.644, 0.378], [5.621, 7.861, 7.76], [3.343, 9.806, 2.279], [0.486, 10.24, 5.655], [2.73, 10.268, 9.166], [8.151, 11.985, 6.93], [9.536, 6.611, 11.665], [3.828, 2.716, 6.7], [1.658, 10.802, 0.992], [3.943, 4.09, 3.69], [6.152, 2.008, 1.547], [9.013, 3.669, 8.399], [1.154, 1.29, 0.816], [10.805, 3.725, 9.575], [8.666, 6.643, 9.558], [11.433, 9.919, 8.817], [9.939, 3.049, 2.163], [3.54, 11.751, 3.799], [0.098, 2.779, 7.396], [10.58, 4.495, 11.762], [10.284, 5.611, 9.623], [2.848, 2.185, 4.293], [10.775, 9.705, 6.741], [1.451, 5.293, 1.025], [3.716, 1.496, 10.127], [11.648, 4.213, 1.421], [8.902, 6.237, 7.216], [0.325, 0.034, 4.818], [2.44, 0.658, 5.823], [11.173, 10.663, 4.23], [7.586, 8.546, 2.403], [0.615, 4.398, 10.366], [5.13, 10.035, 3.32], [4.834, 2.732, 5.155], [5.518, 4.558, 5.461], [2.242, 1.835, 7.883], [4.77, 5.594, 0.233], [0.101, 4.642, 8.571], [10.103, 7.987, 8.33], [11.823, 0.206, 2.486], [2.376, 6.815, 7.696], [0.105, 0.433, 6.844], [2.23, 11.905, 11.002]], "N": [[2.734, 4.013, 8.758], [5.52, 4.314, 9.654], [9.061, 11.684, 10.446], [9.671, 11.776, 1.248], [11.762, 11.546, 11.31], [8.021, 0.001, 7.957], [10.157, 1.965, 11.385], [11.422, 9.471, 1.282], [2.984, 4.053, 11.182], [0.133, 6.553, 11.16], [0.807, 1.989, 10.142], [1.31, 9.094, 11.13], [10.53, 1.35, 8.724]], "Si": [[1.014, 0.225, 10.209], [4.392, 8.618, 8.16], [1.66, 10.918, 8.334], [2.668, 8.097, 11.751], [8.18, 9.098, 0.536], [9.586, 11.982, 8.767], [9.868, 5.496, 6.348], [3.86, 7.193, 9.94], [1.351, 9.333, 6.438], [6.26, 5.883, 0.239], [7.084, 3.732, 3.567], [10.079, 6.64, 2.878], [5.132, 0.42, 7.363], [7.897, 7.376, 3.295], [1.121, 4.194, 5.678], [10.841, 7.09, 4.994], [8.382, 0.574, 2.178], [10.597, 5.788, 11.052], [7.372, 10.246, 8.43], [4.049, 8.73, 1.537], [1.104, 6.65, 0.596], [8.575, 0.218, 4.494], [11.754, 2.828, 4.233], [11.241, 1.605, 7.147], [8.473, 2.593, 11.605], [11.922, 5.365, 7.299], [6.465, 5.789, 2.543], [2.805, 0.623, 7.258], [0.408, 7.929, 10.149], [8.666, 9.872, 10.361], [3.856, 4.787, 9.866], [2.968, 1.046, 3.336], [11.381, 4.646, 2.815], [5.919, 9.41, 0.309], [9.891, 1.965, 5.304], [4.512, 7.261, 5.201], [10.53, 8.891, 9.427], [0.652, 0.775, 3.575], [6.668, 8.182, 5.167], [1.723, 3.489, 10.096], [4.426, 6.833, 2.917], [8.522, 3.798, 5.464], [9.877, 10.097, 1.77], [3.161, 4.937, 2.732], [3.009, 3.907, 7.041], [7.414, 0.704, 10.733], [7.398, 7.062, 8.93], [1.273, 5.603, 3.852], [7.866, 8.483, 7.086], [4.125, 1.012, 11.485], [10.252, 0.264, 11.719], [0.544, 10.235, 0.201], [5.412, 2.081, 3.949], [5.19, 10.635, 8.872], [11.098, 2.375, 9.997], [11.911, 7.976, 2.149], [6.001, 7.662, 10.752], [6.287, 0.304, 5.201], [0.981, 7.853, 4.317], [3.396, 3.665, 0.821], [5.47, 10.172, 4.765], [6.663, 4.021, 10.985], [7.757, 3.439, 7.624], [6.901, 1.407, 8.481], [6.276, 5.101, 8.252], [8.483, 2.854, 1.907], [9.823, 8.891, 5.949], [9.74, 10.269, 4.122], [3.639, 9.23, 6.026], [5.456, 2.654, 0.417], [5.561, 11.293, 11.051], [1.01, 7.407, 7.833], [2.586, 1.523, 1.131], [4.746, 5.348, 6.468]]}}, "run_times": ["melt and quenches on learned NEPs in LAMMPS, and an anneal on PET-MAD-S 1.6, 6 runs (131 to 132 atoms): 3,626 to 6,502 s each on 4 vCPUs (AMD EPYC, Intel Xeon).", "r²SCAN+rVV10 relaxation in VASP, 6 runs (131 to 132 atoms): 619 to 3,631 s each on 16 vCPUs (AMD EPYC).", "r²SCAN response to a field in VASP, 4 runs (131 to 132 atoms): 948 to 3,359 s each on 16 vCPUs (AMD EPYC, Intel Xeon).", "r²SCAN+rVV10 force constants in VASP, 3 runs (131 to 132 atoms): 494 to 1,090 s each on 16 vCPUs (AMD EPYC, Intel Xeon).", "r²SCAN+rVV10 elastic constants in VASP, 6 runs (131 to 132 atoms): 899 to 2,842 s each on 16 vCPUs (AMD EPYC, Intel Xeon).", "HSE06 levels in VASP, 4 runs (131 to 132 atoms): 99 to 187 s each on 16 vCPUs (AMD EPYC, Intel Xeon).", "r²SCAN optical spectrum in VASP, 4 runs (131 to 132 atoms): 578 to 824 s each on 16 vCPUs (AMD EPYC, Intel Xeon).", "r²SCAN+rVV10 force constants in VASP, with no result: 529 s on 16 vCPUs (AMD EPYC)."]}